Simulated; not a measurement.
{"property": "hyperfine couplings of a paramagnetic defect, as ESR and ENDOR would see them", "host": "4H-SiC", "formula": "SiC", "defect": "Sc on a site of Si next to an interstitial O", "symbol": "Sc_Si–O_i", "charge": 1, "spin_S": "1", "lies_on": "the quasi-cubic site of Si", "method": "Every coupling is calculated by DFT, and not measured, in the plane-wave PAW program VASP 6.6.1 (a patched build), with the tensors as in Szász, Hornos, Marsman and Gali (Phys. Rev. B 88, 075202). Each is under its method's name: the screened hybrid HSE06; DD-PBE0, an unscreened hybrid with a share of 1/ε∞ = 0.151 of exact exchange (with ε∞ from r²SCAN in our DFT code); the meta-GGA r²SCAN; or the GGA PBEsol. With less exact exchange a trapped carrier tends to spread further. The cell has 160 sites, on r²SCAN's lattice from our DFT code, with the Γ point alone, a cutoff of 400 eV and the PAW files C, O, Sc_sv and Si_GW. The starting structure and the spin came from an earlier search over sites, shapes and spins, in r²SCAN and HSE06 in our DFT code. HSE06 relaxed it at that spin, aiming at forces under 0.05 eV/Å. Each method was then made self-consistent at that one structure and spin, from HSE06's orbitals. To show the one k-point's error, which is probably smaller in the hybrids, PBEsol was also run on a 2×2×2 Monkhorst–Pack mesh. The contact term includes VASP's perturbative term for the core's polarisation at C, O and Sc, which VASP finds with a GGA's potential in every method. It leaves out the frozen core's polarisation at Si. The calculation is scalar-relativistic, with no spin–orbit coupling, and so has no g shift and no orbital term. It has no vibrations either. Nuclear spins, moments and abundances are from EasySpin's table, after Stone (IAEA INDC(NDS)-0658 and 0650).", "lab_check": "Couplings of a host's own d metal, or of a guest like it, with spin in its d shell are hardly checked, and may be as poor as those of other transition metals. For transition-metal guests' own nuclei, the method missed its check against 28 measured couplings: HSE06's median error in a coupling's size was 39%, with 8 within 30%. DD-PBE0's was 39%, r²SCAN's 51% and PBEsol's 48%. Even the 16 d³ and d⁵ ions of V to Fe, which have little orbital moment, were all too small in size in HSE06, by 30 to 57%. The 5 d⁷ and d⁸ ions of Co, Ni and Cu, whose orbital term is left out, were all too large, by 15 to 216%. For nuclei other than transition-metal guests' own, the method passed its check against 73 measured couplings of 45 centres: HSE06's median error in a coupling's size was 7%, with 65 within 30%. DD-PBE0's was 7%, r²SCAN's 10% and PBEsol's 19%. HSE06's median error in 16 measured quadrupole couplings' sizes was 8%, and 58 of 71 centres had the point group of their source's model. Signs weren't checked, and many of the measured values were read from abstracts or from others' tables. Another 8 measured centres have no finished calculation.", "known_error": "In tests in HSE06 on a few centres, the largest coupling of the atom with the most spin changed by up to 7% in a cell twice as large (5 centres, in SiC, AlN, Si₃N₄ and HfO₂), by up to 3% with a higher cutoff and finer grids (9 centres), and by under 1% when relaxed further (10). In the first two of those tests, weaker couplings changed by up to 11% and 6%. All of those were at the Γ point. For five more centres in smaller cells of InGaZnO₄, In₂O₃ and ZnO, three of them at a mean-value point, the higher cutoff and finer grids changed none by over 4%. In narrower gaps the spin reaches further, and the errors are larger: for Se⁺ in Si, in PBEsol, 512 sites on a mesh changed the nearest Si's coupling by about 20%, and a weaker one by over a factor of two. Each PAW file was tested on a few small radicals or free ions, against all-electron X2C in PySCF in the same functional, with the coupling's operator by our own code. Each isotope below has VASP's error in a for the worst test with s-like spin, and for the worst with pure p or d spin, whose a comes from polarisation alone, where there was such a test. Those errors are percentages of the all-electron HSE06 value, and a positive one lies on the side away from zero. With p or d spin, much of r²SCAN's and PBEsol's difference from HSE06 in a is this error in the core's treatment, so b and the atoms' spins compare the functionals more fairly. The field gradients weren't tested in that way. Quadrupole couplings of B, Zn, Ga, Ge and In may be somewhat off. Searching 61 defects again, with three times the random moves, found a lower state at 7 of their 183 stable charges (4%).", "definitions": "Couplings are for H = S·A·I, with the state's whole spin S, and include the sign of the isotope's magnetic moment. The isotropic part a is the contact term. The axial part b is half of the dipolar principal value of largest size, so an axial tensor has a + 2b along its axis and a − b across it. At g = 2, 28.0 MHz splits a line by 1 mT. Vzz is the electric field gradient's principal value of largest size, and η is |Vxx − Vyy|/|Vzz|. In the methods other than HSE06, b and Vzz are from the principal values whose axes lie nearest to HSE06's. An atom's spin is the net spin, in electrons, of all the space that is nearer to it than to any other atom, so a vacancy's is shared among its neighbours. The parts by angular momentum are those within its PAW sphere, which misses much of a diffuse orbital and can take in some of a neighbour's. Places are in Å from the defect's middle. They and the axes are in the Cartesian frame of the primitive cell below. A small v is a vacancy.", "notes": ["Another state, with Sz = 0, was relaxed too, and in HSE06 lies 0.00 eV above this one, which is too close to tell which is the ground state. That one has opposed spins, and so is a mixture of spin states, whose own energies usually lie further apart.", "Spin lies in the d shell of Sc. Except in high-spin d⁵ and octahedral d³, the missing orbital term can change its couplings by up to a factor of three, or even their sign."], "structure_in_HSE06": {"in_words": "One Sc lies 0.41 Å from a 4-fold site of Si, with 1 O at 2.03 Å and 5 C at 2.08 to 2.63 Å. One O lies 0.90 Å from a 4-fold site of C, with 1 C at 1.37 Å, 1 Si at 1.68 Å and 1 Sc at 2.03 Å. Those two atoms are 2.03 Å apart. Of the host's other atoms, these have drawn apart: Si–C from 1.89 to 2.63 Å.", "atoms_as_element_x_y_z_spin": ["Sc -0.31 -0.20 -0.95 0.15", "O 0.31 0.20 0.95 0.09", "C -0.75 -0.50 1.47 0.62", "Si 1.49 0.79 1.98 0.01", "C 1.42 -1.31 -1.26 0.10", "C -2.09 -1.28 -1.22 0.05", "C -0.35 1.90 -1.29 0.49", "C 1.27 2.51 1.34 0.01", "C 2.85 -0.26 1.33 0.00", "C -0.35 -0.26 -3.58 0.03"]}, "spin_on_all_atoms_by_element": {"HSE06": {"C": 1.68, "O": 0.09, "Sc": 0.15, "Si": 0.08}, "DD-PBE0": {"C": 1.66, "O": 0.09, "Sc": 0.16, "Si": 0.1}, "r²SCAN": {"C": 1.68, "O": 0.09, "Sc": 0.15, "Si": 0.07}, "PBEsol": {"C": 1.59, "O": 0.09, "Sc": 0.17, "Si": 0.15}, "PBEsol on the mesh": {"C": 1.59, "O": 0.09, "Sc": 0.16, "Si": 0.15}}, "isotopes": {"⁴⁵Sc": {"I": "7/2", "γ/2π_MHz/T": 10.359, "Q_barn": -0.22, "natural_abundance_percent": 100.0, "tests_on_radicals": {"with pure d spin": {"all_electron_a_in_HSE06_MHz": -230, "VASP's_error_percent": {"HSE06": 3, "r²SCAN": -24, "PBEsol": 4}}, "with s-like spin": {"all_electron_a_in_HSE06_MHz": 1569, "VASP's_error_percent": {"HSE06": -4, "r²SCAN": 1, "PBEsol": -4}}, "VASP's_error_in_b_in_HSE06_percent": 13}}, "¹⁷O": {"I": "5/2", "γ/2π_MHz/T": -5.774, "Q_barn": -0.0256, "natural_abundance_percent": 0.038, "tests_on_radicals": {"with s-like spin": {"all_electron_a_in_HSE06_MHz": -275, "VASP's_error_percent": {"HSE06": 3, "r²SCAN": 15, "PBEsol": 6}}, "with pure p spin": {"all_electron_a_in_HSE06_MHz": -58.8, "VASP's_error_percent": {"HSE06": 5, "r²SCAN": 69, "PBEsol": 19}}, "VASP's_error_in_b_in_HSE06_percent": 2}}, "¹³C": {"I": "1/2", "γ/2π_MHz/T": 10.708, "natural_abundance_percent": 1.07, "tests_on_radicals": {"with s-like spin": {"all_electron_a_in_HSE06_MHz": 288, "VASP's_error_percent": {"HSE06": 1, "r²SCAN": 9, "PBEsol": 5}}, "with pure p spin": {"all_electron_a_in_HSE06_MHz": 83.2, "VASP's_error_percent": {"HSE06": 5, "r²SCAN": 40, "PBEsol": 19}}, "VASP's_error_in_b_in_HSE06_percent": 3}}, "²⁹Si": {"I": "1/2", "γ/2π_MHz/T": -8.465, "natural_abundance_percent": 4.6832, "tests_on_radicals": {"with s-like spin": {"all_electron_a_in_HSE06_MHz": -416, "VASP's_error_percent": {"HSE06": 1, "r²SCAN": -5, "PBEsol": 2}}, "with pure p spin": {"all_electron_a_in_HSE06_MHz": -145, "VASP's_error_percent": {"HSE06": 3, "r²SCAN": -15, "PBEsol": 8}}, "VASP's_error_in_b_in_HSE06_percent": -1}}}, "about_the_shells": "No symmetry was imposed on the runs. The approximate point group has those of the crystal's operations that keep the nearby atoms within 0.07 Å (0.2 Å in a flexible network, if its bonds match), and the main spins and their couplings within 15%, in HSE06 or on a mesh if one was run. Spins and tensors are averaged over it, since the supercell and its k-point often have less symmetry than the defect. Where they split like nuclei by more than that, the group found is too low. A shell is the nuclei of one element that lie about as far from the defect's middle and whose principal values match within about 5% of the largest, by symmetry or by chance. Its values are their mean, and its place, neighbours and axis are those of one of them. Only the defect's own atoms, those with the most spin and the most strongly coupled are given, and none that lies nearly as close to the defect's image in the next cell. The values are for one frozen structure, whose spin can be gathered on fewer atoms than ESR finds. A real centre that hops or tunnels between like distortions shows their average, and one on another of the host's sites may differ.", "approximate_point_group": "C1", "shells": [{"nucleus": "⁴⁵Sc", "count": 1, "role": "the defect's own", "place_Å": "-0.31 -0.20 -0.95", "from_the_nearest_atom_with_the_most_spin_Å": 2.48, "neighbours": "1 O at 2.03 Å and 5 C at 2.08 to 2.63 Å", "spin_on_each_atom": {"HSE06": 0.151, "DD-PBE0": 0.156, "r²SCAN": 0.154, "PBEsol": 0.169, "PBEsol on the mesh": 0.162}, "spin_in_its_sphere_in_HSE06": {"p": 0.036, "d": 0.152}, "isotropic_a_MHz": {"PBEsol": -15.0, "PBEsol on the mesh": -7.51}, "core's_part_of_a_in_HSE06_MHz": -11.8, "axial_b_MHz": {"HSE06": 15.9, "DD-PBE0": 14.9, "r²SCAN": 14.8, "PBEsol": 12.6, "PBEsol on the mesh": 11.7}, "principal_values_in_HSE06_MHz": [-28.9, -22.3, 22.1], "axis_of_b_in_HSE06": "-0.17 0.98 -0.07", "quadrupole_coupling_eQVzz/h_MHz": {"HSE06": 31.3, "DD-PBE0": 31.0, "r²SCAN": 30.3, "PBEsol": 29.9, "PBEsol on the mesh": 28.7}, "η_in_HSE06": 0.61}, {"nucleus": "¹⁷O", "count": 1, "role": "the defect's own", "place_Å": "0.31 0.20 0.95", "from_the_nearest_atom_with_the_most_spin_Å": 1.37, "neighbours": "1 C at 1.37 Å, 1 Si at 1.68 Å and 1 Sc at 2.03 Å", "spin_on_each_atom": {"HSE06": 0.087, "DD-PBE0": 0.09, "r²SCAN": 0.09, "PBEsol": 0.094, "PBEsol on the mesh": 0.093}, "spin_in_its_sphere_in_HSE06": {"s": 0.002, "p": 0.056}, "isotropic_a_MHz": {"HSE06": -6.14, "DD-PBE0": -5.25, "r²SCAN": -11.8, "PBEsol": -2.81, "PBEsol on the mesh": -2.69}, "core's_part_of_a_in_HSE06_MHz": 5.29, "axial_b_MHz": {"HSE06": -6.06, "DD-PBE0": -5.82, "r²SCAN": -5.51, "PBEsol": -4.97, "PBEsol on the mesh": -5.07}, "principal_values_in_HSE06_MHz": [-18.3, -2.04, 1.9], "axis_of_b_in_HSE06": "0.41 0.31 0.86", "quadrupole_coupling_eQVzz/h_MHz": {"HSE06": 8.69, "DD-PBE0": 8.52, "r²SCAN": 8.44, "PBEsol": 7.9, "PBEsol on the mesh": 7.99}, "η_in_HSE06": 0.77}, {"nucleus": "¹³C", "count": 1, "role": "the one with the most spin in HSE06", "place_Å": "-0.75 -0.50 1.47", "neighbours": "1 O at 1.37 Å, 2 Si at 1.83 Å and 1 Sc at 2.48 Å", "spin_on_each_atom": {"HSE06": 0.617, "DD-PBE0": 0.59, "r²SCAN": 0.61, "PBEsol": 0.507, "PBEsol on the mesh": 0.511}, "spin_in_its_sphere_in_HSE06": {"s": 0.022, "p": 0.326}, "isotropic_a_MHz": {"HSE06": 38.1, "DD-PBE0": 33.5, "r²SCAN": 62.7, "PBEsol": 25.2, "PBEsol on the mesh": 25.4}, "core's_part_of_a_in_HSE06_MHz": -34.8, "axial_b_MHz": {"HSE06": 30.3, "DD-PBE0": 29.1, "r²SCAN": 31.1, "PBEsol": 24.4, "PBEsol on the mesh": 24.7}, "principal_values_in_HSE06_MHz": [98.8, 8.71, 6.78], "axis_of_b_in_HSE06": "0.36 0.22 0.91"}, {"nucleus": "¹³C", "count": 1, "place_Å": "-0.35 1.90 -1.29", "from_the_nearest_atom_with_the_most_spin_Å": 3.68, "neighbours": "3 Si at 1.85 to 1.88 Å and 1 Sc at 2.13 Å", "spin_on_each_atom": {"HSE06": 0.489, "DD-PBE0": 0.431, "r²SCAN": 0.432, "PBEsol": 0.332, "PBEsol on the mesh": 0.34}, "spin_in_its_sphere_in_HSE06": {"s": 0.016, "p": 0.268}, "isotropic_a_MHz": {"HSE06": 25.7, "DD-PBE0": 20.7, "r²SCAN": 35.6, "PBEsol": 14.5, "PBEsol on the mesh": 14.7}, "core's_part_of_a_in_HSE06_MHz": -27.5, "axial_b_MHz": {"HSE06": 23.7, "DD-PBE0": 21.0, "r²SCAN": 21.6, "PBEsol": 15.9, "PBEsol on the mesh": 16.1}, "principal_values_in_HSE06_MHz": [73.1, 2.24, 1.87], "axis_of_b_in_HSE06": "-0.01 0.95 -0.31"}, {"nucleus": "²⁹Si", "count": 1, "place_Å": "1.49 0.79 1.98", "from_the_nearest_atom_with_the_most_spin_Å": 2.63, "neighbours": "1 O at 1.68 Å and 3 C at 1.84 to 1.86 Å", "spin_on_each_atom": {"HSE06": 0.013, "DD-PBE0": 0.013, "r²SCAN": 0.013, "PBEsol": 0.013, "PBEsol on the mesh": 0.014}, "spin_in_its_sphere_in_HSE06": {"s": 0.004, "p": 0.009, "d": 0.004}, "isotropic_a_MHz": {"HSE06": -15.9, "DD-PBE0": -15.6, "r²SCAN": -17.2, "PBEsol": -14.6, "PBEsol on the mesh": -14.7}, "axial_b_MHz": {"HSE06": -2.03, "DD-PBE0": -2.03, "r²SCAN": -1.98, "PBEsol": -1.9, "PBEsol on the mesh": -1.92}, "principal_values_in_HSE06_MHz": [-20.0, -14.0, -13.7], "axis_of_b_in_HSE06": "0.82 0.44 0.37"}, {"nucleus": "¹³C", "count": 1, "place_Å": "1.42 -1.31 -1.26", "from_the_nearest_atom_with_the_most_spin_Å": 3.58, "neighbours": "3 Si at 1.82 to 1.85 Å and 1 Sc at 2.08 Å", "spin_on_each_atom": {"HSE06": 0.104, "DD-PBE0": 0.125, "r²SCAN": 0.124, "PBEsol": 0.142, "PBEsol on the mesh": 0.124}, "spin_in_its_sphere_in_HSE06": {"s": 0.003, "p": 0.06}, "isotropic_a_MHz": {"HSE06": 4.13, "DD-PBE0": 4.06, "r²SCAN": 7.42, "PBEsol": 3.96, "PBEsol on the mesh": 3.84}, "core's_part_of_a_in_HSE06_MHz": -6.25, "axial_b_MHz": {"HSE06": 5.5, "DD-PBE0": 6.47, "r²SCAN": 6.5, "PBEsol": 7.04, "PBEsol on the mesh": 5.92}, "principal_values_in_HSE06_MHz": [15.1, -1.47, -1.26], "axis_of_b_in_HSE06": "0.82 -0.47 -0.32"}, {"nucleus": "²⁹Si", "count": 2, "place_Å": "-0.42 -2.22 2.00", "from_the_nearest_atom_with_the_most_spin_Å": 1.83, "neighbours": "4 C at 1.83 to 1.88 Å", "spin_on_each_atom": {"HSE06": 0.005, "DD-PBE0": 0.007, "r²SCAN": 0.003, "PBEsol": 0.012, "PBEsol on the mesh": 0.011}, "spin_in_its_sphere_in_HSE06": {"s": -0.003, "p": -0.009, "d": 0.01}, "isotropic_a_MHz": {"HSE06": 13.4, "DD-PBE0": 11.6, "r²SCAN": 13.1, "PBEsol": 7.73, "PBEsol on the mesh": 7.74}, "axial_b_MHz": {"HSE06": -0.3, "DD-PBE0": -0.21, "r²SCAN": -0.32, "PBEsol": -0.01, "PBEsol on the mesh": -0.01}, "principal_values_in_HSE06_MHz": [13.9, 13.5, 12.8], "axis_of_b_in_HSE06": "0.99 -0.05 -0.13"}, {"nucleus": "²⁹Si", "count": 1, "place_Å": "-1.95 2.44 -0.54", "from_the_nearest_atom_with_the_most_spin_Å": 3.76, "neighbours": "4 C at 1.85 to 1.88 Å", "spin_on_each_atom": {"HSE06": -0.001, "DD-PBE0": 0.0, "r²SCAN": -0.003, "PBEsol": 0.004, "PBEsol on the mesh": 0.005}, "spin_in_its_sphere_in_HSE06": {"s": -0.003, "p": -0.005, "d": 0.007}, "isotropic_a_MHz": {"HSE06": 13.2, "DD-PBE0": 10.6, "r²SCAN": 10.2, "PBEsol": 6.09, "PBEsol on the mesh": 6.86}, "axial_b_MHz": {"HSE06": -0.53, "DD-PBE0": -0.58, "r²SCAN": -0.59, "PBEsol": -0.61, "PBEsol on the mesh": -0.62}, "principal_values_in_HSE06_MHz": [14.1, 13.4, 12.1], "axis_of_b_in_HSE06": "-0.39 0.92 -0.08"}], "zero_field_splitting": {"about": "It's for H = D(Sz² − S(S+1)/3) + E(Sx² − Sy²), and has only the electrons' magnetic dipole interaction, in one spin-polarised determinant. That leaves out spin–orbit coupling, which matters beside heavier atoms, or where two spins share one atom or a diatomic. It isn't corrected for spin contamination, which can change it by tens of per cent. A D or an E under about 150 MHz can be wholly the supercell's, and where E is near D/3, D's sign means little. Unless symmetry makes it zero, a small E beside a large D is rough, and is given only as a bound. It missed its check against 8 measured centres in diamond, SiC and h-BN: HSE06's median error in D's size was 42%, with 6 too large, and PBEsol's was 23%.", "D_MHz": {"HSE06": 1449, "DD-PBE0": 1265, "r²SCAN": 1495, "PBEsol": 1023}, "axis_in_HSE06": "0.98 0.03 -0.18"}, "agreement_between_methods": {"about": "Each is against HSE06. The overlap is 1 − Σ|s − s′|/Σ(|s| + |s′|) over all atoms, and is 1 where their spins are the same. The counts and the mean are over the shells above that have a principal value of 5 MHz or more in HSE06, and the mean is of the changes' sizes, in the principal value whose axis lies nearest to that of HSE06's largest.", "DD-PBE0": {"overlap_of_the_atoms'_spins": 0.96, "shells_with_the_same_sign_of_a": "8 of 8", "same_strongest_shell": true, "mean_change_in_the_largest_principal_value_percent": 11}, "r²SCAN": {"overlap_of_the_atoms'_spins": 0.96, "shells_with_the_same_sign_of_a": "8 of 8", "same_strongest_shell": true, "mean_change_in_the_largest_principal_value_percent": 20}, "PBEsol": {"overlap_of_the_atoms'_spins": 0.86, "shells_with_the_same_sign_of_a": "8 of 8", "same_strongest_shell": true, "mean_change_in_the_largest_principal_value_percent": 28}}, "host_crystal": {"space_group": "P6_3mc", "primitive_cell_Å": ["3.0779 0.0000 0.0000", "-1.5390 2.6655 0.0000", "0.0000 0.0000 10.0772"], "supercell_matrix": [[0, 4, 0], [2, -1, -1], [-5, -2, 0]], "nearest_image_Å": 12.3}, "run_times": ["a rough start in PBEsol or PBEsol+U, an HSE06 relaxation, and the couplings in HSE06 and then in the three other methods, and in PBEsol on a mesh, in VASP (161 atoms): 8,153 s on 16 vCPUs (AMD EPYC).", "a rough start in PBEsol or PBEsol+U and an HSE06 relaxation of the other state, in VASP (161 atoms): 39,399 s on 16 vCPUs (AMD EPYC)."]}